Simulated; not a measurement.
{"formula": "Sc4CoZn", "space_group": "F-43m", "property": "magnetic ground state among collinear orders", "method": {"name": "r²SCAN", "program": "dft", "known_error": "On metals of V to Ni other than oxides and halides in our tests, it told rightly whether a magnet has a net moment or is an antiferromagnet in 82 of 96, made strong magnets' net moments 14% too large on average, and gave moments to 13 of 22 that have no magnetic order. Its competing phases and elements may have used any of our builds. Put on one zero, their energies agreed within 0.13 meV per atom in nine of ten, but about one magnetic run in fifty ended in another state."}, "notes": ["The moments are spins alone, and a site's is that within a sphere whose radius is about 0.4 of its atom's shortest bond.", "A label such as Sc2 counts that element's sites, in the structure's order.", "r²SCAN puts the magnetic metals Cr, Fe and Co too low in energy beside many of their compounds, so one that has been made can seem unstable, most of all where that element is among its competing phases.", "Plain r²SCAN's moments in the antiferromagnetic metals that we tested were about right where the measured ones are large, but 1 to 2 μB too high where those are about 2 μB or less. Plain r²SCAN also gives moments, small or large, to many metals that have no magnetic order."], "caution": "Some of these results are doubtful; see the notes after them.", "values": {"magnetic_order": "antiferromagnetic", "kind_of_order_is_decided_in_this_method": false, "net_moment_μB_per_formula_unit": 0.0, "site_moments_μB": {"Sc2": [0.14, -0.14, 0.0], "Sc3": [0.08, -0.08, 0.04, -0.04], "Co": [0.19, -0.19]}, "list_of_orders": [{"order": "the ground state's order (spins opposed in 2/3 of the Co–Co pairs at 3.76 Å and none at 4.94 Å)", "energy_meV_per_magnetic_atom": -0.6}, {"order": "spins opposed in none of the Co–Co pairs at 3.76 Å and 2/3 at 4.94 Å", "energy_meV_per_magnetic_atom": -0.1}, {"order": "parallel spins", "energy_meV_per_magnetic_atom": 0}, {"order": "no moments", "energy_meV_per_magnetic_atom": 0.1}]}, "structure": {"cell": {"a": 12.304}, "sites": [["Sc", "16e", 0.1014, 0.1014, 0.1014], ["Sc", "24f", 0.3118, 0, 0], ["Sc", "24g", 0.559, 0.25, 0.25], ["Co", "16e", 0.8919, 0.8919, 0.8919], ["Zn", "16e", 0.3276, 0.3276, 0.3276]], "relaxed_in": "r²SCAN", "starting_structure": "a calculated one from the Alexandria database"}, "ground_state": {"method": "r²SCAN", "program": "dft", "energy_above_hull_meV_per_atom": 28}, "notes_on_the_results": {"notes": ["By their coarse meshes of k-points, the list's energies can be several meV off.", "The magnetic order is undecided, since the lowest states are too close to rank with confidence. One of them has a net moment of 0.4 μB per formula unit, and the values are for another. Spins are opposed in all of the Co–Sc2 pairs at 3.13 Å and in 2/3 of the Co–Co pairs at 3.76 Å. DFT often gives a metal weak moments that the real one lacks, so this one's may not be real.", "This is the lowest state found from six collinear starts. The list's distances and energies, per magnetic atom, are from rougher runs with fewer k-points, on the structure relaxed from parallel spins. With the full k-points, and relaxed only where that promised a gain, this state lies 0.8 meV per magnetic atom below parallel spins. Relaxing this order promised next to no gain, so its structure is the one to which the parallel start relaxed. The atoms that count as magnetic here are 1/8 of the Sc and all of the Co."]}}